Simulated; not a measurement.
{"film": "amorphous In–Ga–Zn oxide (In:Ga:Zn = 2:3:1)", "defect": "one H in an oxygen vacancy", "method": "Plane-wave PAW DFT in VASP 6.6.1, with the potentials In_d, Ga_d_GW, Zn, O and H, at 450 eV, in a periodic amorphous cell of about 72 metal atoms, made self-consistent at the one k-point (¼, ¼, ¼). Each run begins with a rough one in PBEsol, which in a charged cell gives a BRMIX warning, as it starts from neutral atoms. Every run is a single point at a structure that r²SCAN relaxed in our DFT code, in a cell that a learned potential had quenched. A defect's structure is a minimum from a search about one site. It needn't be the lowest there, nor its charge the stable one. The cell has one defect for about 100 O, and a uniform background cancels any charge. Its O are matched to the perfect film's by the least movement, which also names any vacant site, and a distance from the defect is from the nearest of that site and its H. r²SCAN and LAK are meta-GGAs, and HSE06 is a screened hybrid. A quadrupole coupling, as NMR sees it, is C_Q = eQV_zz/h, where V_zz is the largest principal value in size of the electric field gradient at the nucleus, with the atoms at rest and no spin. η is that tensor's asymmetry, from 0 to 1, and near 1 the sign of C_Q means little. Q is 2.85783 for ²H, −25.58 for ¹⁷O, 772 for ¹¹⁵In, 107 for ⁷¹Ga and 122 for ⁶⁷Zn, in mb (Pyykkö, Mol. Phys. 116, 1328, 2018), the last good to 8%. The cores are frozen, so their polarisation is left out. The atoms described are any H, any hydroxyl's O, the nearest metal to any H on metal and, where electrons are trapped, the nearby metal or pair of metals whose spheres gain most s electrons in r²SCAN. Beside an H, those must also match the metals that hold the electrons in our DFT code. If that leaves no O or no metal, the most changed one is added, which is that within 4 Å whose 1s level the defect moves most, up or down. In, Ga and Zn count as bonded to O within 2.65, 2.35 and 2.5 Å, and to H within 2.45, 2.2 and 2.25, and H to O within 1.3. Sites with no such form, which can be most of them, give no value. Two sites that lead to one form count once, and a quantity is over those that have it in all its methods.", "film's_making": "The film is modelled by 8 cubic, periodic and stoichiometric cells of 174 atoms, with no surface and no hydrogen of their own. A learned potential cooled each from a melt, at 10 K/ps from 1,900 to 700 K, at no pressure. r²SCAN relaxed the cells to zero pressure, though a cube keeps a shear stress of about 1 GPa, and aged them: it put a vacancy (neutral, and +2) or a proton at each O, or a hydride beside each metal atom, relaxed, undid that and relaxed again, and kept any form that was over 0.04 eV lower with no O–O or metal–metal bond. A wider search can still find lower ones. A sputtered or ALD film isn't made so, and its structure may differ.", "known_errors": "Against PySCF's r²SCAN with all electrons in 11 small molecules, the gradients at In, Ga and Zn were on average 10 to 12% too small with the usual potentials, and 2 to 4% with semicore ones, which free the next s and p shells. With either they were about 4% too small at O, and 3% too large at H. In four cells of amorphous InGaZnO₄, semicore potentials raised In's by 10%, Ga's by 9% and Zn's by 4%. No value here is corrected for that. In five defects' cells with the usual potentials, a cutoff of 600 eV or four k-points moved an element's in r²SCAN by under 1% on average. No larger cell was tried, and no second code has repeated a film.", "lab_check": "Against seven measured couplings of Zn, Ga and O in crystalline oxides and hydroxides, r²SCAN's median miss was 20%, which misses our bar of 15%, LAK's 20% and HSE06's 18%. r²SCAN's were 20 to 26% too small at three Ga, 43% at the one Zn, and up to 17% too large at three O. With semicore potentials, which we tried afterwards, its median miss was 18%. We found none at In or H, or in a film.", "summary_of": "Quadrupole couplings", "density_g/cm³": 5.81, "cells": 8, "the size of ²H's C_Q at an H on metal at charge +1, in MHz": {"values": 24, "how_many_of_those_are_of_a_form_that": {"leaves a lasting rearrangement of the film": 8}, "mean": {"r²SCAN": 0.065, "LAK": 0.068, "HSE06": 0.067}, "standard_deviation": {"r²SCAN": 0.018, "LAK": 0.019, "HSE06": 0.019}, "least": {"r²SCAN": 0.025, "LAK": 0.027, "HSE06": 0.026}, "most": {"r²SCAN": 0.1, "LAK": 0.103, "HSE06": 0.102}, "mean_by_the_atom's_neighbours,_or_for_a_hydroxyl's_H_by_its_O's": {"Ga2 (3 values)": {"r²SCAN": 0.074, "LAK": 0.077, "HSE06": 0.076}, "InGa (15 values)": {"r²SCAN": 0.071, "LAK": 0.074, "HSE06": 0.073}}}, "the size of ²H's C_Q at an H on metal at charge −1 (with two electrons trapped on metals), in MHz": {"values": 30, "how_many_of_those_are_of_a_form_that": {"is shallow in r²SCAN, and may ionise in a larger cell": 14, "lies over another that a wider search found at its site": 14, "is of a sort that in HSE06 is almost never as stable as charge +1, except in Ga-rich films with no In": 30, "leaves a lasting rearrangement of the film": 5, "relaxes to another structure in HSE06": 1}, "mean": {"r²SCAN": 0.066, "LAK": 0.069, "HSE06": 0.068}, "standard_deviation": {"r²SCAN": 0.02, "LAK": 0.021, "HSE06": 0.02}, "least": {"r²SCAN": 0.033, "LAK": 0.035, "HSE06": 0.036}, "most": {"r²SCAN": 0.11, "LAK": 0.114, "HSE06": 0.112}, "mean_by_the_atom's_neighbours,_or_for_a_hydroxyl's_H_by_its_O's": {"Ga (7 values)": {"r²SCAN": 0.078, "LAK": 0.081, "HSE06": 0.078}, "Ga2 (3 values)": {"r²SCAN": 0.09, "LAK": 0.094, "HSE06": 0.093}, "InGa (11 values)": {"r²SCAN": 0.067, "LAK": 0.07, "HSE06": 0.069}, "InZn (3 values)": {"r²SCAN": 0.043, "LAK": 0.044, "HSE06": 0.045}}}, "the size of ¹¹⁵In's C_Q at a metal with a share of the trapped electrons at charge −1 (with two electrons trapped on metals), in MHz": {"values": 26, "how_many_of_those_are_of_a_form_that": {"is shallow in r²SCAN, and may ionise in a larger cell": 13, "lies over another that a wider search found at its site": 11, "is of a sort that in HSE06 is almost never as stable as charge +1, except in Ga-rich films with no In": 26, "leaves a lasting rearrangement of the film": 6, "relaxes to another structure in HSE06": 1}, "mean": {"r²SCAN": 248, "LAK": 257, "HSE06": 264}, "standard_deviation": {"r²SCAN": 76, "LAK": 78, "HSE06": 80}, "least": {"r²SCAN": 95, "LAK": 91, "HSE06": 101}, "most": {"r²SCAN": 392, "LAK": 403, "HSE06": 417}, "mean_by_the_atom's_neighbours,_or_for_a_hydroxyl's_H_by_its_O's": {"3 O (6 values)": {"r²SCAN": 292, "LAK": 304, "HSE06": 309}, "4 O (14 values)": {"r²SCAN": 239, "LAK": 248, "HSE06": 255}, "5 O (3 values)": {"r²SCAN": 224, "LAK": 230, "HSE06": 237}}}, "the size of ¹¹⁵In's C_Q at the nearest metal to an H on metal at charge −1 (with two electrons trapped on metals), in MHz": {"values": 5, "how_many_of_those_are_of_a_form_that": {"is of a sort that in HSE06 is almost never as stable as charge +1, except in Ga-rich films with no In": 5, "lies over another that a wider search found at its site": 1}, "mean": {"r²SCAN": 329, "LAK": 326, "HSE06": 345}, "standard_deviation": {"r²SCAN": 93, "LAK": 93, "HSE06": 99}, "least": {"r²SCAN": 192, "LAK": 189, "HSE06": 198}, "most": {"r²SCAN": 446, "LAK": 443, "HSE06": 471}}, "the size of ¹⁷O's C_Q at the most changed O within 4 Å at charge +1, in MHz": {"values": 24, "how_many_of_those_are_of_a_form_that": {"leaves a lasting rearrangement of the film": 8}, "mean": {"r²SCAN": 4.35, "LAK": 4.1, "HSE06": 4.51}, "standard_deviation": {"r²SCAN": 1.47, "LAK": 1.37, "HSE06": 1.53}, "least": {"r²SCAN": 1.69, "LAK": 1.61, "HSE06": 1.73}, "most": {"r²SCAN": 6.67, "LAK": 6.3, "HSE06": 6.86}, "mean_by_the_atom's_neighbours,_or_for_a_hydroxyl's_H_by_its_O's": {"Ga2Zn (3 values)": {"r²SCAN": 5.1, "LAK": 4.82, "HSE06": 5.27}, "In2Ga (3 values)": {"r²SCAN": 5.23, "LAK": 4.82, "HSE06": 5.5}, "In2Ga2 (3 values)": {"r²SCAN": 2.72, "LAK": 2.66, "HSE06": 2.77}, "InGa2 (5 values)": {"r²SCAN": 5.71, "LAK": 5.38, "HSE06": 5.89}, "InGaZn (4 values)": {"r²SCAN": 4.84, "LAK": 4.54, "HSE06": 5.02}}}, "the size of ¹⁷O's C_Q at the most changed O within 4 Å at charge −1 (with two electrons trapped on metals), in MHz": {"values": 30, "how_many_of_those_are_of_a_form_that": {"is shallow in r²SCAN, and may ionise in a larger cell": 14, "lies over another that a wider search found at its site": 14, "is of a sort that in HSE06 is almost never as stable as charge +1, except in Ga-rich films with no In": 30, "leaves a lasting rearrangement of the film": 5, "relaxes to another structure in HSE06": 1}, "mean": {"r²SCAN": 4.02, "LAK": 3.79, "HSE06": 4.19}, "standard_deviation": {"r²SCAN": 1.33, "LAK": 1.24, "HSE06": 1.37}, "least": {"r²SCAN": 2.23, "LAK": 2.11, "HSE06": 2.44}, "most": {"r²SCAN": 6.98, "LAK": 6.62, "HSE06": 7.12}, "mean_by_the_atom's_neighbours,_or_for_a_hydroxyl's_H_by_its_O's": {"In2Ga (4 values)": {"r²SCAN": 5.12, "LAK": 4.77, "HSE06": 5.36}, "In2Ga2 (3 values)": {"r²SCAN": 2.82, "LAK": 2.7, "HSE06": 2.94}, "In2GaZn (6 values)": {"r²SCAN": 2.66, "LAK": 2.53, "HSE06": 2.75}, "InGa2 (3 values)": {"r²SCAN": 5.57, "LAK": 5.27, "HSE06": 5.75}, "InGaZn (3 values)": {"r²SCAN": 3.94, "LAK": 3.7, "HSE06": 4.15}}}, "the size of ⁶⁷Zn's C_Q at the nearest metal to an H on metal at charge −1 (with two electrons trapped on metals), in MHz": {"values": 4, "how_many_of_those_are_of_a_form_that": {"is of a sort that in HSE06 is almost never as stable as charge +1, except in Ga-rich films with no In": 4, "is shallow in r²SCAN, and may ionise in a larger cell": 2, "lies over another that a wider search found at its site": 1, "leaves a lasting rearrangement of the film": 1}, "mean": {"r²SCAN": 30.1, "LAK": 30.8, "HSE06": 30.9}, "standard_deviation": {"r²SCAN": 15.3, "LAK": 15.5, "HSE06": 15.3}, "least": {"r²SCAN": 17.4, "LAK": 18.1, "HSE06": 18.1}, "most": {"r²SCAN": 48.7, "LAK": 49.7, "HSE06": 49.1}}, "the size of ⁷¹Ga's C_Q at a metal with a share of the trapped electrons at charge −1 (with two electrons trapped on metals), in MHz": {"values": 24, "how_many_of_those_are_of_a_form_that": {"is shallow in r²SCAN, and may ionise in a larger cell": 10, "lies over another that a wider search found at its site": 13, "is of a sort that in HSE06 is almost never as stable as charge +1, except in Ga-rich films with no In": 24, "leaves a lasting rearrangement of the film": 2, "relaxes to another structure in HSE06": 1}, "mean": {"r²SCAN": 20.7, "LAK": 21.9, "HSE06": 21.7}, "standard_deviation": {"r²SCAN": 7.5, "LAK": 7.7, "HSE06": 7.8}, "least": {"r²SCAN": 7.3, "LAK": 8.6, "HSE06": 7.9}, "most": {"r²SCAN": 35.0, "LAK": 36.0, "HSE06": 36.3}}, "the size of ⁷¹Ga's C_Q at the nearest metal to an H on metal at charge +1, in MHz": {"values": 20, "how_many_of_those_are_of_a_form_that": {"leaves a lasting rearrangement of the film": 7}, "mean": {"r²SCAN": 18.9, "LAK": 18.9, "HSE06": 19.5}, "standard_deviation": {"r²SCAN": 7.4, "LAK": 7.4, "HSE06": 7.7}, "least": {"r²SCAN": 3.1, "LAK": 2.9, "HSE06": 3.1}, "most": {"r²SCAN": 29.7, "LAK": 29.7, "HSE06": 31.2}, "mean_by_the_atom's_neighbours,_or_for_a_hydroxyl's_H_by_its_O's": {"3 O and 1 H (13 values)": {"r²SCAN": 16.5, "LAK": 16.4, "HSE06": 17.1}, "4 O and 1 H (7 values)": {"r²SCAN": 23.3, "LAK": 23.4, "HSE06": 24.1}}}, "the size of ⁷¹Ga's C_Q at the nearest metal to an H on metal at charge −1 (with two electrons trapped on metals), in MHz": {"values": 21, "how_many_of_those_are_of_a_form_that": {"is shallow in r²SCAN, and may ionise in a larger cell": 12, "lies over another that a wider search found at its site": 12, "is of a sort that in HSE06 is almost never as stable as charge +1, except in Ga-rich films with no In": 21, "leaves a lasting rearrangement of the film": 4, "relaxes to another structure in HSE06": 1}, "mean": {"r²SCAN": 21.7, "LAK": 21.7, "HSE06": 22.3}, "standard_deviation": {"r²SCAN": 8.5, "LAK": 8.5, "HSE06": 8.6}, "least": {"r²SCAN": 7.8, "LAK": 7.8, "HSE06": 7.6}, "most": {"r²SCAN": 37.6, "LAK": 37.7, "HSE06": 38.8}, "mean_by_the_atom's_neighbours,_or_for_a_hydroxyl's_H_by_its_O's": {"3 O and 1 H (11 values)": {"r²SCAN": 24.8, "LAK": 24.9, "HSE06": 25.5}, "4 O and 1 H (10 values)": {"r²SCAN": 18.2, "LAK": 18.3, "HSE06": 18.7}}}}